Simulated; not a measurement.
{"formula": "Ba3InGaGe2", "space_group": "Imm2", "property": "band gap", "method": {"name": "HSE06, without phonons or spin–orbit coupling", "program": "dft", "known_error": "In our tests HSE06 closed several narrow gaps, of up to 0.3 eV, and an optical one of 0.75 eV. A zero can also be false where the real crystal has a lower symmetry."}, "structure": {"cell": {"a": 4.428, "b": 5.134, "c": 20.288}, "sites": [["Ba", "2a", 0, 0, 0], ["Ba", "2a", 0, 0, 0.3674], ["Ba", "2b", 0, 0.5, 0.6781], ["In", "2b", 0, 0.5, 0.2449], ["Ga", "2b", 0, 0.5, 0.1147], ["Ge", "2a", 0, 0, 0.5462], ["Ge", "2a", 0, 0, 0.8229]], "relaxed_in": "r²SCAN", "starting_structure": "a calculated one from the Open Quantum Materials Database"}, "values": {"band_gap_eV": 0.0, "band_gap_with_spin_orbit_eV": null}, "ground_state": {"method": "r²SCAN", "program": "dft", "energy_above_hull_meV_per_atom": 23, "band_gap_eV": 0.0, "magnetic_order": "none"}, "notes_on_the_results": {"notes": ["HSE06 with spin–orbit coupling wasn't run, since so plain a metal would have no gap with it either."]}, "run_times": {"this_property": ["HSE06 single point with band energies (7 atoms, 64 k-points, bands at 7 k-points): 25 s on 16 vCPUs (AMD EPYC)."]}}